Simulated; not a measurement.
{"formula": "Sr3Co2RuO9", "space_group": "P1", "property": "relaxed structure and formation energy", "method": {"name": "r²SCAN+U (U = 2.3 eV on Co)", "program": "dft", "known_error": "On oxides and halides with a U in our tests, it missed measured formation enthalpies by 0.03 eV per atom and volumes by 1% on average. Its competing phases and elements may have used any of our builds. Put on one zero, their energies agreed within 0.13 meV per atom in nine of ten, but about one magnetic run in fifty ended in another state."}, "notes": ["A learned potential took the relaxation's first steps, and DFT finished it. No distortion of lower symmetry was looked for, except any that an order of spins or orbitals brings, so the crystal may be unstable against one.", "The hull is built from a list of measured and predicted phases of these elements, in the same method. Most of those were relaxed by a learned potential and then loosely by DFT, which in a few left the potential's cell as it was.", "The energies of the metals with a U, and of O₂, F₂ and Cl₂, each have a shift that is fitted to measured formation enthalpies.", "The states at the Fermi level are averaged over about 0.1 eV.", "A label such as Sr1 counts that element's sites, in the structure's order.", "The formation energy is relative to fcc Sr (ferromagnetic in r²SCAN, unlike the real metal; the moments lower that metal by about 8 meV per Sr atom), Co's fitted energy, hcp Ru and O₂'s fitted energy.", "Our list of phases has no other structure of this formula, so none was compared.", "The calculation leaves out spin–orbit coupling, which is strong on Ru, and can change or remove the moments, and with them the order and any gap.", "r²SCAN+U can choose the wrong magnetic order, or give one to a crystal that really has none.", "With a U, an order of the d orbitals can distort a crystal far more than it really does."], "caution": "Some of these results are doubtful; see the notes after them.", "values": {"formation_energy_eV_per_atom": -2.042, "energy_above_hull_meV_per_atom": 26, "band_gap_eV": 0.0, "states_at_fermi_level_per_eV_per_atom": 0.39, "unenhanced_sommerfeld_coefficient_mJ_per_K2_per_mol_of_atoms": 0.92, "density_g_per_cm3": 5.8, "volume_Å3_per_atom": 11.95, "magnetic_order": "ferrimagnetic", "kind_of_order_is_decided_in_this_method": false, "net_moment_μB_per_formula_unit": 2.0, "dimensions_of_bonding": 3, "is_polar": true, "nearest_neighbours_Å": {"Co–O": 1.81, "Ru–O": 1.9, "Sr–O": 2.67}, "neighbours": {"Sr1, Sr2 and Sr3": "12 O at 2.67 to 2.89 Å [SrO₁₂ cuboctahedron]", "Co1 and Co2": "6 O at 1.81 to 2.12 Å [CoO₆ octahedron, uneven bonds, angles 85 to 97°]", "Ru": "6 O (4 at 1.90, 1 at 1.92 and 1 at 1.94 Å) [RuO₆ octahedron]", "O1, O4, O5, O6, O8 and O9": "1 Ru at 1.90 to 1.94 Å, 1 Co at 1.97 to 2.12 Å (Ru–O–Co 172 to 178°) and 4 Sr at 2.68 to 2.89 Å", "O2, O3 and O7": "2 Co at 1.81 to 1.97 Å (173 to 175° apart) and 4 Sr at 2.67 to 2.86 Å"}, "shortest_distances_of_other_pairs_Å": {"Sr–Co": 3.23, "Sr–Ru": 3.37, "Co–Co": 3.78, "Sr–Sr": 3.83, "Co–Ru": 3.9}, "lowest_mixture_of_other_formulas": [{"formula": "Sr4Ru2O9", "space_group": "P321", "share_of_atoms": 0.5, "formation_energy_eV_per_atom": -2.408, "structure_is_from": "the Materials Project"}, {"formula": "SrCo3O6", "space_group": "C2", "share_of_atoms": 0.394, "formation_energy_eV_per_atom": -1.619, "structure_is_by_analogy": true}, {"formula": "Sr6Co5O15", "space_group": "R3", "share_of_atoms": 0.079, "formation_energy_eV_per_atom": -2.112, "structure_is_from": "the Materials Project"}, {"formula": "SrO2", "space_group": "C2/c", "share_of_atoms": 0.027, "formation_energy_eV_per_atom": -2.196, "structure_is_from": "OQMD"}], "energy_above_that_mixture_meV_per_atom": 26}, "structure": {"cell": {"a": 5.495, "b": 5.537, "c": 6.772, "alpha": 89.12, "beta": 89.86, "gamma": 60.43}, "sites": [["Sr", "1a", 0, 0, 0], ["Sr", "1a", 0.3305, 0.3374, 0.6528], ["Sr", "1a", 0.663, 0.6672, 0.3269], ["Co", "1a", 0.3326, 0.3336, 0.1755], ["Co", "1a", 0.9978, 0.0001, 0.4798], ["Ru", "1a", 0.669, 0.6702, 0.8269], ["O", "1a", 0.0054, 0.4955, 0.9828], ["O", "1a", 0.1405, 0.1714, 0.3241], ["O", "1a", 0.1518, 0.6654, 0.3253], ["O", "1a", 0.3468, 0.8389, 0.6606], ["O", "1a", 0.5051, 0.9897, 0.9883], ["O", "1a", 0.5071, 0.505, 0.9888], ["O", "1a", 0.6491, 0.1584, 0.3239], ["O", "1a", 0.8232, 0.3566, 0.6593], ["O", "1a", 0.8388, 0.8448, 0.6704]], "relaxed_in": "r²SCAN+U (U = 2.3 eV on Co)", "before_relaxation": {"source": "a calculated one from the Alexandria database", "space_group": "P-3m1", "cell": {"a": 5.568, "c": 6.791}, "sites": [["Sr", "1a", 0, 0, 0], ["Sr", "2d", "1/3", "2/3", 0.3285], ["Co", "2d", "1/3", "2/3", 0.8445], ["Ru", "1b", 0, 0, 0.5], ["O", "3e", 0.5, 0, 0], ["O", "6i", 0.1657, 0.8343, 0.6651]]}}, "notes_on_the_results": {"notes": ["The crystal's structure is within 0.1 Å of space group C2.", "The crystal's relaxation began in space group P-3m1 with 15 atoms in the primitive cell, and didn't keep that symmetry.", "Through their 12 O, Sr1 and Sr2 each share faces with 6 Sr, 5 Co and 3 Ru, and corners with 12 Sr. Through its 12 O, Sr3 shares faces with 6 Sr, 6 Co and 2 Ru, and corners with 12 Sr. Through its 6 O, each Co shares faces with 8 Sr, and corners with 3 Co (Co–O–Co 173 to 175°) and 3 Ru. Through its 6 O, Ru shares faces with 8 Sr, and corners with 6 Co.", "The SrO₂ in the mixture lies 9 meV per atom below a measured form, which is in space group I4/mmm (COD 1010114).", "The magnetic order is undecided, since the lowest states are too close to rank with confidence.", "Occupations of the d shells' natural orbitals, out of 1 for each spin, with U = 2.3 eV on Co: Co1, majority 1.00 × 3, 0.98, 0.97 and minority 0.99, 0.39, 0.28, 0.17, 0.16; Co2, majority 1.00 × 2, 0.99, 0.98, 0.97 and minority 0.99, 0.40, 0.24, 0.18 × 2.", "The electrons with a U may settle in several states, and this is the lowest that a search found in this cell. The orbitals with a U have less symmetry than the starting structure, and the atoms were free to follow.", "Its Fermi level lies about 0.2 eV below a gap of about 0.4 eV, with 1 hole between them for every 15 atoms.", "The crystal comes out as a metal with its U, which suits insulators: a U favours moments, and an order of charges or orbitals that would open a gap can be missed."]}, "run_times": {"relaxation_and_ground_state": ["The learned potential PET-OMat, first guess at the structure, which DFT may not use (15 atoms): 11 s on 4 vCPUs (AMD EPYC).", "r²SCAN+U single point, 15 runs (15 atoms): from 18 s (72 k-points, spin-polarised) to 58 s (48 k-points, spin-polarised, light settings) on 4 vCPUs (AMD EPYC), summing to 9.6 min.", "r²SCAN+U single point, 20 runs (spin-polarised): from 13 s (15 atoms, 120 k-points, light settings) to 65 s (30 atoms, 60 k-points, light settings) on 16 vCPUs, summing to 13 min.", "r²SCAN+U search for the lowest filling of the orbitals, 4 runs (15 atoms, 18 k-points, spin-polarised, light settings): 30 s to 6.5 min each on 4 vCPUs (AMD EPYC), summing to 13 min.", "r²SCAN+U relaxation, 10 runs (spin-polarised): from 59 s (15 atoms, 486 k-points, 2 steps) to 5.0 min (30 atoms, 120 k-points, 14 steps) on 16 vCPUs, summing to 22 min.", "r²SCAN+U single point (15 atoms, 120 k-points, spin-polarised, light settings): 81 s on 16 vCPUs (AMD EPYC).", "r²SCAN+U relaxation, with its SCF unconverged (15 atoms, 240 k-points, spin-polarised): 4.1 min on 16 vCPUs (AMD EPYC).", "r²SCAN+U relaxation (15 atoms, 240 k-points, spin-polarised, 27 steps): 49 min on 32 vCPUs (AMD EPYC).", "r²SCAN+U single point with band energies, 2 runs (15 atoms, 486 k-points, spin-polarised): 83 s (bands at 59 k-points) and 1.9 min (bands at 634 k-points) on 16 vCPUs (AMD EPYC).", "Together these used 39 vCPU-hours."]}}